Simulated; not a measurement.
{"material": "amorphous SiO₂/largely crystalline HfO₂ with an oxide layer of 50% Ga and 50% Yb", "family": "dipole layers between amorphous silica and largely crystalline hafnia", "design": {"dopant": "Ga", "codopant": "Yb", "share": 50}, "added_cations_1e14_per_cm2": {"Ga": 3.63, "Yb": 3.63}, "method": "Learned potentials made this structure. NEP89 quenched the two films, and PET-MAD relaxed them, and then, with every mass set to 25 u, melted the middle of the stack at 5000 K, held it at 3200 K for 4.5 ps, cooled it to 1400 K in 9 ps and then to 100 K, and relaxed it. r²SCAN in VASP at 420 eV (PAW, Γ point, dipole correction) then relaxed it for up to 12 steps, towards 0.12 eV/Å. Atoms tagged 0 stayed where the potentials put them, and those tagged 2 moved as one body. A threshold shift is the vacuum step of a blank, which is the same stack with a layer of HfO₂, less this stack's. The learned potential is poor for open 4f shells, so it melted Lu in place of Yb, and only the DFT relaxation tells the two apart. There Yb is trivalent, with its 4f electrons held in the core, so their levels are left out of the gap. Our DFT code has no PAW file of Eu, Gd or Yb with 4f in the core, so VASP calculated these cells. The undoped ones are our DFT code's.", "check_against_measurements": "This method missed its check: for six elements, differences between mean shifts were 0.32 V off, where 0.25 was allowed and predicting no change gives 0.44. That supports a large change's direction, and not its size. The other quantities are unchecked. No measured shift was compared for Ga. No measured shift was compared for Yb.", "limits": "There is no silicon channel, gate metal or fixed charge, and the layer was put at the interface by hand. The potentials have no explicit long-range electrostatics. PET-MAD's energies favour large dipoles more than r²SCAN's do, so it probably exaggerates differences between layers. The slab's free faces can set its gap. The melt's height is fixed by an assumed volume for each oxide, which the added thickness mostly repeats.", "note": "This is one small glass. Its step scatters from glass to glass by 0.6 to 1.2 V, depending on the layer, so only the mean of many is a prediction. A state's shares are of its weight inside VASP's PAW spheres, and another division would give other shares.", "zero_of_the_shifts": "The blank only adds HfO₂ to HfO₂, which should shift nothing, yet its vacuum step lies 0.26 ± 0.05 V from that of the stack with no layer, for an unknown cause. So the zero of these shifts is unsure by about that much, and those from the blank were mostly more negative than the measured ones.", "threshold_shift_of_all_cells_V": {"mean": 0.029, "standard_error": 0.077, "cells": 128, "mean_from_the_stack_with_no_layer": 0.294}, "r2SCAN": {"vacuum_step_hafnia_less_silica_eV": -1.423, "slab_gap_eV": 3.945, "highest_filled_state_shares": {"O": 0.92, "Si": 0.0, "Hf": 0.0, "Ga": 0.01, "Yb": 0.07}, "lowest_empty_state_shares": {"O": 0.14, "Si": 0.0, "Hf": 0.85, "Ga": 0.0, "Yb": 0.01}, "threshold_shift_V": -0.204, "largest_force_left_eV_per_angstrom": 0.202, "dopants": {"Ga": {"effective_coordination_number": 4.02, "oxygen_bond_angstrom": 1.873, "share_of_its_oxygens_on_Si": 0.4, "share_of_its_oxygens_on_Hf": 0.47}, "Yb": {"effective_coordination_number": 5.08, "oxygen_bond_angstrom": 2.207, "share_of_its_oxygens_on_Si": 0.38, "share_of_its_oxygens_on_Hf": 0.5}}, "Si_O_Si_bridges": 43, "oxygens_on_one_Si": 10, "O_O_bonds": 0}, "structure_from_the_learned_potentials": {"cell_angstrom": [10.5, 10.5, 29.0], "elements": "O O O Si O Si Si Si O O O O O O Si O Si Si O O O O O O Si O Si O O Si Si Si O Si O O O Si Si O O O O O O O O Si O O O Si O Si O O O O O O Si O Si O Si O Si O Si O Si O O O O O O O Hf O O O O O O Hf Hf Hf O Hf O Hf O O Hf O O O O O O O O O O Hf O O Hf O O O O Hf O Hf Hf O O O O Hf O Hf O O Hf O O O Hf Hf O O Hf Hf Hf Hf O Hf Hf O O Hf Ga Ga O O O Ga Yb Yb O O O O O O Ga O O Yb O Yb", "tags": "10100011111111100111100011000101010111110011101110101110000000100111000011211211212212221111122212121121122211221111222221211221111121222221222111111111111111111111", "positions_angstrom": [[5.429, 7.594, 11.557], [4.009, 0.845, 5.881], [9.316, 0.492, 12.289], [4.506, 9.771, 5.996], [3.148, 3.468, 6.348], [2.521, 4.906, 6.945], [3.04, 4.859, 9.861], [9.134, 2.939, 9.402], [3.445, 9.272, 11.621], [9.549, 5.601, 11.057], [9.451, 3.449, 14.913], [10.451, 8.73, 13.123], [1.662, 5.377, 10.49], [7.923, 8.866, 12.837], [4.181, 2.672, 12.382], [4.399, 2.02, 8.241], [7.486, 9.611, 6.188], [3.862, 2.1, 9.734], [1.153, 0.259, 11.544], [3.151, 0.696, 10.028], [5.624, 9.913, 12.793], [7.993, 0.663, 6.046], [10.472, 0.589, 6.431], [8.596, 8.468, 5.773], [5.073, 9.157, 11.473], [6.981, 5.749, 10.675], [9.773, 7.464, 6.329], [3.448, 8.718, 5.285], [9.188, 4.302, 8.458], [2.759, 0.226, 11.518], [3.411, 1.947, 6.944], [8.126, 4.821, 11.328], [0.634, 7.739, 5.44], [0.055, 1.445, 11.671], [2.069, 1.305, 7.602], [7.336, 0.378, 14.596], [0.838, 6.277, 12.762], [9.304, 9.303, 12.144], [0.531, 6.308, 11.158], [8.072, 3.394, 10.528], [2.666, 6.396, 6.237], [0.243, 10.16, 8.826], [9.196, 8.992, 10.522], [2.76, 3.268, 9.867], [0.282, 2.41, 12.933], [9.349, 5.873, 6.256], [5.677, 9.716, 10.033], [6.814, 9.523, 13.829], [0.719, 7.665, 10.264], [8.902, 1.745, 8.324], [4.903, 2.467, 10.906], [9.834, 4.478, 6.97], [4.384, 5.497, 10.492], [8.056, 4.255, 14.531], [10.343, 2.298, 10.314], [1.863, 9.152, 7.125], [10.144, 7.732, 7.906], [6.03, 9.548, 5.415], [9.42, 3.087, 6.165], [0.948, 4.583, 7.119], [9.185, 1.55, 6.724], [3.348, 5.159, 8.302], [5.615, 6.539, 10.348], [7.209, 9.273, 7.75], [2.166, 7.961, 6.011], [5.4, 2.896, 13.359], [10.301, 8.639, 9.33], [7.961, 4.432, 12.905], [1.078, 0.036, 7.486], [4.611, 9.432, 7.594], [5.838, 8.989, 8.548], [5.655, 7.423, 8.937], [8.585, 9.601, 18.556], [6.006, 8.086, 19.989], [1.698, 4.405, 23.663], [5.796, 4.276, 20.062], [6.307, 2.668, 18.11], [4.137, 0.896, 23.713], [9.656, 1.012, 18.333], [4.643, 1.925, 15.824], [1.733, 2.658, 21.706], [6.945, 3.353, 15.338], [1.697, 0.904, 23.659], [6.95, 7.899, 23.663], [0.548, 0.886, 19.984], [5.575, 4.399, 22.189], [0.326, 4.401, 22.187], [8.243, 6.148, 23.287], [0.493, 4.235, 20.16], [7.606, 3.104, 19.578], [8.199, 1.166, 19.725], [2.914, 6.072, 19.654], [3.208, 4.081, 20.117], [4.14, 4.398, 23.714], [5.574, 0.897, 22.19], [9.388, 0.9, 23.715], [6.179, 10.435, 17.622], [1.735, 9.649, 21.705], [6.439, 8.391, 14.928], [9.39, 4.4, 23.713], [3.334, 1.258, 12.626], [1.076, 0.606, 15.376], [9.706, 2.652, 21.897], [9.226, 3.17, 18.405], [4.489, 6.17, 18.424], [8.241, 9.647, 23.289], [9.711, 9.653, 21.9], [4.458, 2.647, 21.9], [6.822, 9.985, 19.442], [3.288, 2.856, 17.977], [6.985, 6.15, 21.704], [9.709, 6.15, 21.894], [9.794, 6.028, 17.563], [9.891, 5.684, 19.457], [2.715, 8.101, 19.598], [6.609, 1.349, 16.358], [8.24, 2.649, 23.29], [4.46, 9.646, 21.897], [6.986, 9.644, 21.706], [6.949, 4.402, 23.66], [1.699, 7.898, 23.657], [4.632, 2.651, 19.43], [1.736, 6.146, 21.701], [9.577, 8.1, 17.781], [10.26, 7.595, 19.752], [4.46, 6.147, 21.897], [0.324, 0.903, 22.19], [5.645, 0.995, 20.126], [3.097, 1.176, 19.877], [8.016, 5.18, 19.566], [2.121, 9.96, 19.388], [1.74, 2.702, 19.533], [9.391, 7.898, 23.71], [1.891, 8.04, 15.502], [0.326, 7.899, 22.185], [5.578, 7.897, 22.19], [2.99, 6.147, 23.285], [2.99, 2.649, 23.288], [4.14, 7.897, 23.714], [6.351, 6.356, 19.111], [2.991, 9.646, 23.287], [6.983, 2.648, 21.707], [6.946, 0.898, 23.66], [2.653, 1.811, 16.391], [7.652, 7.342, 15.731], [1.598, 9.614, 16.29], [7.412, 7.255, 17.634], [0.915, 5.7, 15.237], [8.093, 5.712, 15.158], [5.089, 3.615, 14.968], [2.794, 6.155, 16.323], [1.34, 4.209, 13.561], [4.254, 5.085, 15.449], [0.518, 9.594, 17.882], [3.098, 3.843, 12.592], [2.848, 10.42, 17.436], [1.796, 3.336, 15.484], [1.765, 5.549, 18.157], [0.399, 7.39, 14.388], [8.727, 1.202, 16.562], [0.888, 2.175, 17.711], [0.064, 4.155, 16.647], [9.462, 8.082, 15.743], [9.653, 1.227, 14.564]]}, "structure_after_r2SCAN": {"cell_angstrom": [10.5, 10.5, 29.0], "elements": "O O O Si O Si Si Si O O O O O O Si O Si Si O O O O O O Si O Si O O Si Si Si O Si O O O Si Si O O O O O O O O Si O O O Si O Si O O O O O O Si O Si O Si O Si O Si O Si O O O O O O O Hf O O O O O O Hf Hf Hf O Hf O Hf O O Hf O O O O O O O O O O Hf O O Hf O O O O Hf O Hf Hf O O O O Hf O Hf O O Hf O O O Hf Hf O O Hf Hf Hf Hf O Hf Hf O O Hf Ga Ga O O O Ga Yb Yb O O O O O O Ga O O Yb O Yb", "tags": "10100011111111100111100011000101010111110011101110101110000000100111000011211211212212221111122212121121122211221111222221211221111121222221222111111111111111111111", "positions_angstrom": [[5.583, 7.634, 11.58], [4.009, 0.845, 5.881], [9.522, 0.688, 12.132], [4.506, 9.771, 5.996], [3.148, 3.468, 6.348], [2.521, 4.906, 6.945], [3.081, 4.87, 9.874], [9.199, 2.946, 9.381], [3.622, 9.359, 11.786], [9.598, 5.765, 10.828], [9.812, 3.849, 14.748], [10.762, 9.025, 12.987], [1.688, 5.352, 10.51], [8.208, 9.078, 12.91], [4.442, 2.849, 12.326], [4.399, 2.02, 8.241], [7.486, 9.611, 6.188], [3.968, 2.142, 9.746], [1.41, 0.497, 11.586], [3.388, 0.7, 10.099], [5.884, 10.06, 12.709], [7.993, 0.663, 6.046], [10.472, 0.589, 6.431], [8.596, 8.468, 5.773], [5.235, 9.206, 11.501], [7.006, 5.726, 10.556], [9.773, 7.464, 6.329], [3.448, 8.718, 5.285], [9.188, 4.302, 8.458], [3.003, 0.342, 11.622], [3.411, 1.947, 6.944], [8.239, 4.936, 11.214], [0.634, 7.739, 5.44], [0.275, 1.636, 11.554], [2.069, 1.305, 7.602], [7.571, 0.726, 14.454], [0.829, 6.47, 12.633], [9.519, 9.5, 12.089], [0.585, 6.401, 11.037], [8.238, 3.416, 10.595], [2.666, 6.396, 6.237], [0.243, 10.16, 8.826], [9.304, 8.987, 10.536], [2.825, 3.272, 9.902], [0.447, 2.691, 12.755], [9.349, 5.873, 6.256], [5.752, 9.724, 10.021], [7.058, 9.812, 13.794], [0.889, 7.717, 10.132], [8.902, 1.745, 8.324], [5.072, 2.61, 10.816], [9.834, 4.478, 6.97], [4.382, 5.591, 10.5], [8.4, 4.645, 14.419], [10.526, 2.374, 10.145], [1.863, 9.152, 7.125], [10.144, 7.732, 7.906], [6.03, 9.548, 5.415], [9.42, 3.087, 6.165], [0.948, 4.583, 7.119], [9.185, 1.55, 6.724], [3.348, 5.159, 8.302], [5.654, 6.572, 10.351], [7.209, 9.273, 7.75], [2.166, 7.961, 6.011], [5.727, 3.21, 13.18], [10.348, 8.644, 9.297], [8.177, 4.768, 12.823], [1.078, 0.036, 7.486], [4.611, 9.432, 7.594], [5.838, 8.989, 8.548], [5.655, 7.423, 8.937], [8.919, 10.098, 18.322], [6.371, 8.597, 19.794], [2.074, 4.934, 23.403], [6.165, 4.768, 19.828], [6.641, 3.134, 17.882], [4.513, 1.425, 23.453], [9.998, 1.494, 18.118], [4.946, 2.364, 15.645], [2.109, 3.187, 21.447], [7.273, 3.761, 15.203], [2.073, 1.434, 23.4], [7.326, 8.428, 23.404], [0.907, 1.404, 19.752], [5.95, 4.928, 21.93], [0.702, 4.93, 21.928], [8.619, 6.677, 23.028], [0.86, 4.766, 19.893], [7.953, 3.566, 19.334], [8.552, 1.648, 19.5], [3.292, 6.576, 19.393], [3.571, 4.593, 19.874], [4.516, 4.927, 23.454], [5.95, 1.426, 21.931], [9.763, 1.43, 23.456], [6.466, 10.893, 17.441], [2.111, 10.178, 21.446], [6.681, 8.74, 14.946], [9.766, 4.929, 23.453], [3.664, 1.405, 12.661], [1.347, 1.066, 15.19], [10.082, 3.182, 21.638], [9.559, 3.616, 18.16], [4.907, 6.664, 18.266], [8.617, 10.177, 23.029], [10.087, 10.182, 21.64], [4.834, 3.177, 21.64], [7.175, 10.479, 19.222], [3.622, 3.339, 17.755], [7.36, 6.679, 21.444], [10.085, 6.679, 21.634], [10.193, 6.534, 17.406], [10.236, 6.229, 19.291], [3.047, 8.608, 19.342], [6.899, 1.786, 16.182], [8.616, 3.179, 23.031], [4.835, 10.176, 21.638], [7.362, 10.173, 21.447], [7.325, 4.931, 23.4], [2.075, 8.428, 23.397], [4.976, 3.153, 19.188], [2.111, 6.676, 21.441], [9.939, 8.606, 17.597], [10.608, 8.147, 19.566], [4.836, 6.676, 21.638], [0.699, 1.432, 21.93], [6.028, 1.525, 19.895], [3.462, 1.682, 19.64], [8.403, 5.623, 19.374], [2.483, 10.469, 19.149], [2.102, 3.215, 19.3], [9.767, 8.427, 23.45], [2.188, 8.469, 15.306], [0.702, 8.428, 21.925], [5.954, 8.426, 21.931], [3.366, 6.676, 23.026], [3.365, 3.178, 23.029], [4.515, 8.426, 23.454], [6.734, 6.827, 19.003], [3.367, 10.175, 23.028], [7.359, 3.177, 21.448], [7.322, 1.427, 23.4], [2.967, 2.281, 16.194], [7.993, 7.715, 15.639], [1.948, 10.072, 16.062], [7.821, 7.69, 17.543], [1.24, 6.113, 15.066], [8.522, 6.103, 15.048], [5.42, 4.032, 14.749], [3.145, 6.586, 16.041], [1.525, 4.494, 13.396], [4.649, 5.542, 15.207], [0.862, 10.093, 17.668], [3.31, 3.976, 12.536], [3.186, 10.913, 17.207], [2.129, 3.812, 15.318], [2.185, 6.036, 17.892], [0.644, 7.735, 14.269], [9.01, 1.638, 16.377], [1.231, 2.66, 17.504], [0.394, 4.629, 16.486], [9.77, 8.536, 15.585], [9.878, 1.59, 14.41]]}, "run_times": ["melt and quench of 2 cells with the learned potential PET-MAD, 64 runs (164 atoms): 2,583 to 5,877 s each on 4 vCPUs (AMD EPYC, Intel Xeon).", "r²SCAN relaxation in VASP, 128 runs (164 atoms): 961 to 6,635 s each on 16 vCPUs (AMD EPYC, Intel Xeon).", "HSE06 single point in VASP, 4 runs (164 atoms): 1,147 to 1,885 s each on 16 vCPUs (AMD EPYC, Intel Xeon)."]}